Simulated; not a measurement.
{"formula": "Sn2TeSe6", "space_group": "C2/m", "property": "point defect", "of": {"defect": "Sn on Te's site"}, "method": {"name": "r²SCAN+rVV10 supercell at one k-point, searched from several starting structures in PBEsol, corrected for its size, and set against HSE06's band edges", "program": "VASP 6.6.1, with our DFT code for the band edges and the permittivity, and pydefect 0.10.1 for the correction"}, "notes": ["Charges from 0 to −2 were calculated, in a supercell of 54 atoms whose images lie 11.6 Å apart. There, at one mean-value k-point, away from Γ, VASP relaxed eight defect structures with PBEsol, and then, with r²SCAN+rVV10, the best at each charge that the defect held. A relaxation stops, often at its first step in the second functional, once it is predicted to gain under 4 meV more in the first or 8 meV in the second, and that gain is counted. One that runs out of steps may have up to 50 meV left. The size correction (after Kumagai and Oba) uses a static permittivity of 9 to 66 by axis.", "Only the nearest neighbours are listed, so longer bonds may be left out."], "caution": "The crystal's structure or ground state is in some doubt; see the notes after the results.", "structure": {"cell": {"a": 16.674, "b": 3.864, "c": 7.734, "beta": 103.06}, "sites": [["Sn", "4i", 0.3327, 0, 0.6649], ["Te", "2a", 0, 0, 0], ["Se", "4i", 0.1725, 0, 0.0898], ["Se", "4i", 0.166, 0, 0.5824], ["Se", "4i", 0.5002, 0, 0.7376]], "relaxed_in": "r²SCAN+rVV10", "starting_structure": "a calculated one from the Alexandria database"}, "values": {"host_band_gap_eV": 0.59, "stable_charges": [0], "further_charges_may_be_stable": true, "transition_levels": [], "formation_energy_with_fermi_level_at_valence_band_top_eV": {"0": 0.07}, "formation_energy_with_fermi_level_in_mid_gap_eV": 0.07, "growth_for_these_energies": {"favours_the_defect": "most", "chemical_potentials_from_elements_at_0_K_eV": {"Sn": -1.29, "Te": 0.0}, "in_equilibrium_with": ["the phases into which the crystal would decompose, in its place", "solid SnSe₂ from the Materials Project", "solid TeSe₂ from the Materials Project"]}}, "ground_state": {"method": "r²SCAN+rVV10", "program": "our DFT code", "energy_above_hull_meV_per_atom": 8, "magnetic_order": "none"}, "notes_on_the_results": {"notes": ["Aligned by the mean electrostatic potential, HSE06's valence-band top lies 0.12 eV below r²SCAN+rVV10's, and its conduction-band bottom 0.16 eV above r²SCAN+rVV10's, whose gap is 0.31 eV with the supercell's settings. These values leave out spin–orbit coupling, which hardly changes the ground state's gap. Unless it is said below, a deep level stays put while those edges move, so its depth changes by that edge's shift.", "The defect is neutral at every Fermi level, with no level in the gap.", "At a charge of 0, it has 6 Se at 2.72 Å, where Te had 6 Se at 2.80 Å.", "These energies put the crystal 8 meV per atom above its competing phases of other formulas, which is within the functional's error, so it is taken as level with them, which narrows the chemical potentials' range or fixes them.", "No run was made at a positive charge, since the search stops where PBEsol shows no level of the defect's own for more holes, so such a state isn't ruled out.", "The remaining notes are on the crystal's structure and ground state.", "In r²SCAN+rVV10, a gap as narrow as this crystal's is often half the real one, or less."], "on_the_method": {"known_error": "This sort of defect wasn't checked systematically, but donors' levels deeper than 0.1 eV were 0.4 eV from measured ones on average, and anion vacancies' 0.6 eV; formation energies were 0.5 eV off for Schottky and Frenkel pairs, nearly all in halides, and a like calculation of neutral oxygen vacancies was 0.8 eV off."}}, "run_times": {"this_property": ["Our DFT code, r²SCAN single point, 2 runs (9 atoms): 8 s (36 k-points) and 15 s (160 k-points) on 4 vCPUs (AMD EPYC).", "Our DFT code, r²SCAN single point with band energies (9 atoms, 96 k-points, bands at 170 k-points): 19 s on 16 vCPUs (AMD EPYC).", "Our DFT code, r²SCAN single point with band energies (9 atoms, 96 k-points, bands at 53 k-points): 19 s on 4 vCPUs (AMD EPYC).", "Our DFT code, HSE06 single point with band energies (9 atoms, 80 k-points, bands at 6 k-points): 4.0 min on 16 vCPUs (Intel Xeon).", "Our DFT code, r²SCAN single point with band energies (9 atoms, 96 k-points, bands at 4 k-points): 20 s on 4 vCPUs (Intel Xeon).", "Our DFT code, r²SCAN DFPT Γ-point phonons, permittivity and Born charges with their ground state (9 atoms, 96 k-points, 288-point k-mesh for the density and further k-points of its own for the field's response): 4.3 min on 16 vCPUs (Intel Xeon).", "pydefect, finite-size charge corrections, 5 runs: 2 to 3 s each on 4 vCPUs (AMD EPYC), summing to 11 s.", "Its runs, timed or not, include those on the perfect crystal, and any on an element, but not those behind its hull of competing phases."]}}